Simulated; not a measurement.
{"formula": "Li8ReO6", "space_group": "R-3", "property": "refractive index and optical absorption", "method": {"name": "r²SCAN by independent particles, moved to HSE06's gap, without excitons, local fields, phonons or spin–orbit coupling", "program": "dft", "known_error": "We have no test on magnets, and in our tests on 54 other crystals with direct gaps over 1.2 eV, it missed the refractive index measured below the gap by 3% on average."}, "notes": ["In a magnet one shift for all transitions is crude, and those within an ion's own shell, which colour many such crystals, are missing. If p, d or f levels of Re form a band edge, spin–orbit coupling mixes them, which can brighten a weak or forbidden transition, though not one that parity forbids, and can shrink the spread between polarisations.", "Spin–orbit coupling, which is left out, may change the gap and this spectrum.", "The onsets share the error of HSE06's gap. In our one test on a magnet of a 4d or 5d metal HSE06's gap was about 2 eV wider than the measured one, and in 44 magnetic insulators of 3d metals it missed by 0.7 eV on average.", "The remaining notes are on the crystal's structure and ground state.", "With spin–orbit coupling a gap in r²SCAN is usually too narrow, so it needn't be nearer the real one than the gap without.", "The magnetic orders were compared without spin–orbit coupling, which is strong on Re, and can change which is lowest.", "r²SCAN can choose the wrong magnetic order, or give one to a crystal that really has none."], "caution": "Some of these results are doubtful; see the notes after them.", "values": {"refractive_index_at_long_wavelengths": 1.83, "electronic_permittivity": 3.36, "refractive_index_at_589_nm": 1.87, "refractive_index_at_589_nm_by_polarisation": {"across c": 1.86, "along c": 1.89}, "birefringence_at_long_wavelengths": 0.032, "birefringence_at_589_nm": 0.038, "abbe_number": 30, "onset_of_direct_absorption_at_1_per_μm_eV": 3.31, "onset_above_band_gap_eV": 0.14, "onset_of_direct_absorption_at_10_per_μm_eV": 3.59, "direct_absorption_at_589_nm_per_μm": 0, "efficiency_of_an_ideal_solar_cell_0.5_μm_thick_by_direct_absorption_percent": 2.1}, "structure": {"cell": {"a": 5.388, "c": 15.111}, "sites": [["Li", "6c", 0, 0, 0.3421], ["Li", "18f", 0.0167, 0.3706, 0.8808], ["Re", "3a", 0, 0, 0], ["O", "18f", 0.0106, 0.315, 0.0803]], "relaxed_in": "r²SCAN", "starting_structure": "a calculated one from the Open Quantum Materials Database"}, "ground_state": {"method": "r²SCAN", "program": "dft", "energy_above_hull_meV_per_atom": 50, "magnetic_order": "antiferromagnetic"}, "notes_on_the_results": {"notes": ["Every transition is moved up by 1.24 eV, which makes the least direct gap 3.18 eV, as in HSE06. That is also its band gap.", "The transition across r²SCAN's least direct gap is forbidden or nearly so: its Kane energy 2|p|²/m is under 0.01 eV. No transition at that point up to 3.0 eV higher has a mean Kane energy of 1 eV.", "Some polarisation reaches 1 per μm at 3.29 eV, and at 3.40 eV all of them do, a spread of 0.11 eV. By axis, it is first reached at 3.37 eV across c and 3.29 eV along c.", "Up to 10 eV, the mean ε₂, smoothed by 0.1 eV, has peaks of 0.70 at 3.6 eV, 3.7 at 6.5 eV and 5.1 at 9.2 eV.", "Sunlight (AM1.5G) offers 1.1 mA/cm² above the band gap of 3.18 eV, of which a film 500 nm thick on a mirror, with no reflection at its front, absorbs 0.8. With only the radiative loss of a perfect absorber with that gap, a film's efficiency would be 2.1%.", "The order of its spins splits polarisations that the given structure makes alike, so the spread of the onsets is unsure, and the birefringence may owe something to that order.", "The remaining notes are on the crystal's structure and ground state.", "Without a U, the gap in r²SCAN of a compound with moments on an open d shell can be several times too narrow."]}, "run_times": {"this_property": ["HSE06 single point with band energies (30 atoms, 36 k-points, bands at 7 k-points, spin-polarised): 92 s on 16 vCPUs (Intel Xeon).", "r²SCAN single point with independent-particle optics (30 atoms, 200 k-points, 152 bands, k·p interpolation between the k-points, spin-polarised): 82 s on 16 vCPUs (Intel Xeon).", "r²SCAN single point with independent-particle optics (30 atoms, 200 k-points, 1 k-point for the optics, 48 empty bands, spin-polarised): 91 s on 16 vCPUs (Intel Xeon).", "Together these used 71 vCPU-minutes."]}}